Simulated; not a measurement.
{"formula": "GdOF", "space_group": "R-3m", "property": "lattice thermal conductivity", "of": {"temperature_K": 300}, "method": {"name": "the phonons' Boltzmann equation with three-phonon, four-phonon and isotope scattering but none by spins, and wave-like tunnelling between branches, on forces from r²SCAN", "program": "The DFT code, phono3py 4.13 and FourPhonon 1.3, with our own scripts for the force constants", "known_error": "In our test of r²SCAN near 300 K on 44 crystals that are bonded in three dimensions, it lay typically 13% above single crystals' measured values and 50% above polycrystals', and one in ten was off by a factor of 2. None of those was a metal or a magnet, or held hydrogen."}, "notes": ["The crystal is taken as perfectly ordered, and any mixing of its elements on one kind of site, as in a solid solution, would usually lower the conductivity, and greatly if their masses differ widely.", "The conductivity is a mean over directions, for the perfect lattice as it is at 0 K, whether or not that survives to this temperature.", "The force constants were fitted to the forces in 124 randomly displaced supercells, with Born charges found by perturbation theory with PBEsol, on the crystal as relaxed in that.", "The forces are those of the antiferromagnetic state that was calculated, at 0 K. Heat that the spins carry is left out, and so is their scattering of phonons. That scattering would lower the lattice's part, above all where the spins are disordered. In our test at 300 K, MnF₂, MnO and MnTe, and NiO and Fe₂O₃ with a U, came out at 0.7 to 1.4 times their measured conductivities, but Cr₂O₃ at 3.4 times.", "The strongest bonds set the cubic forces' share, which says little of a loosely held atom.", "The carriers' medians are weighted by the heat that each mode carries, and that of the free path needn't be the product of the other two. These medians follow whichever modes still carry the heat, so more scattering can raise them.", "Branches are counted from the lowest at each wavevector.", "The phonons' mesh has 2,025 wavevectors, and a listed mode's share of the heat is that of all its equivalent wavevectors together. The modes nearest Γ also stand for the longer waves that the mesh misses, so their shares, and those of the lowest frequencies, depend on the mesh.", "Tunnelling between branches is in the conductivity, and is left out of the shares of the heat and of the medians.", "The heat capacity and the diffusivity too are the vibrations' alone.", "Wavevectors q are in the reciprocal axes of the conventional cell.", "The remaining notes are on the crystal's structure and ground state.", "The gap in r²SCAN is typically 20 to 30% too narrow, by our tests.", "r²SCAN can choose the wrong magnetic order, or give one to a crystal that really has none."], "values": {"conductivity_W_per_m_K": 6.8, "conductivity_by_axis_W_per_m_K": {"a": 7.8, "b": 7.8, "c": 4.9}, "isotopically_pure_conductivity_W_per_m_K": 6.9, "conductivity_in_100_nm_grains_W_per_m_K": 4.7, "conductivity_by_axis_within_one_100_nm_grain_W_per_m_K": {"a": 5.5, "b": 5.5, "c": 3.3}, "frequency_below_which_heat_is_carried_in_100_nm_grains_cm-1": {"50%": 94, "90%": 231}, "percent_of_heat_by_the_lowest_three_branches_in_100_nm_grains": 61, "lattice_thermal_diffusivity_mm2_per_s": 2.7, "isochoric_heat_capacity_MJ_per_m3_K": 2.54, "heat_carriers": {"median_free_path_nm": 24, "median_speed_km_per_s": 2.7, "median_lifetime_ps": 8.9, "percent_of_heat_capacity_that_carries_half_the_heat": 1.4}, "frequency_below_which_heat_is_carried_cm-1": {"50%": 68, "90%": 183}, "percent_of_heat_by_frequency_cm-1": {"0 to 50": 39, "50 to 100": 27, "100 to 150": 18, "150 to 200": 7, "200 to 250": 2, "250 to 300": 2, "over 300": 4}, "percent_of_heat_by_branch": {"1": 22, "2": 26, "3": 24, "4": 8, "5": 9, "6": 2, "7 to 18": 9}, "modes_that_carry_the_most_heat": [{"branch": 3, "at": "q = (1/15, 0, 0)", "equivalent_wavevectors": 6, "frequency_cm-1": 36, "speed_km_per_s": 5.4, "lifetime_ps": 57, "percent_of_heat": 7.0}, {"branch": 1, "at": "q = (1/15, 0, 0)", "equivalent_wavevectors": 6, "frequency_cm-1": 19, "speed_km_per_s": 2.9, "lifetime_ps": 110, "percent_of_heat": 3.9}, {"branch": 2, "at": "q = (1/15, 0, 0)", "equivalent_wavevectors": 6, "frequency_cm-1": 20, "speed_km_per_s": 3.1, "lifetime_ps": 69, "percent_of_heat": 2.8}, {"branch": 3, "at": "q = (1/15, 0, 1/3)", "equivalent_wavevectors": 6, "frequency_cm-1": 50, "speed_km_per_s": 5.4, "lifetime_ps": 26, "percent_of_heat": 2.6}, {"branch": 2, "at": "q = (0, 1/15, 1/3)", "equivalent_wavevectors": 6, "frequency_cm-1": 29, "speed_km_per_s": 3.1, "lifetime_ps": 56, "percent_of_heat": 1.8}, {"branch": 1, "at": "q = (0, 1/15, 1/3)", "equivalent_wavevectors": 6, "frequency_cm-1": 25, "speed_km_per_s": 2.9, "lifetime_ps": 54, "percent_of_heat": 1.6}, {"branch": 3, "at": "q = (0, 1/15, 1/3)", "equivalent_wavevectors": 6, "frequency_cm-1": 46, "speed_km_per_s": 5.0, "lifetime_ps": 18, "percent_of_heat": 1.6}, {"branch": 3, "at": "q = (1/15, 1/15, 0)", "equivalent_wavevectors": 6, "frequency_cm-1": 62, "speed_km_per_s": 5.1, "lifetime_ps": 19, "percent_of_heat": 1.5}], "heat_capacity_weighted_anharmonic_linewidth_percent_of_frequency": 2.6, "cubic_forces_at_classical_thermal_displacements_percent_of_harmonic": 15, "four_phonon_percent_of_heat_carrying_phonons_scattering": 5, "tunnelling_percent_of_conductivity": 4}, "structure": {"cell": {"a": 3.861, "c": 19.27}, "sites": [["Gd", "6c", 0, 0, 0.2415], ["O", "6c", 0, 0, 0.1218], ["F", "6c", 0, 0, 0.3699]], "relaxed_in": "r²SCAN", "starting_structure": "a calculated one from the Materials Project"}, "ground_state": {"method": "r²SCAN", "program": "dft", "energy_above_hull_meV_per_atom": 0, "magnetic_order": "antiferromagnetic"}, "notes_on_the_results": {"notes": ["The conductivity would be 5% higher without four-phonon scattering, and unchanged in the relaxation-time approximation.", "Our own correction for the longest sound waves, which phono3py's mesh samples poorly, gives 11% of the conductivity.", "The grains' walls are taken to scatter every phonon. The conductivity in grains includes 0.28 W/(m K) of tunnelling, which was calculated again with the walls' scattering added to the modes' widths. The values by axis within one grain include tunnelling.", "Tunnelling isn't calculated again for the mean values without four-phonon scattering and with one isotope of each element, but is held at 0.28 W/(m K).", "By the fitted force constants, the lowest optical mode at Γ is 101 cm⁻¹, moving the atoms mostly perpendicular to c, with 97% of its kinetic energy on Gd; and the lowest mode of the waves that double the cell, at q = (0, 0, 3/2), is 55 cm⁻¹, moving the atoms mostly perpendicular to c, with 91% of its kinetic energy on Gd. A mode can be low because its atoms are heavy, so these shares needn't show which atom is held most loosely.", "A separate calculation of its harmonic spectrum, by frozen waves, found no imaginary mode at its own wavevectors."]}, "run_times": {"this_property": ["Drawing of randomly displaced supercells: 1 s on 4 vCPUs (Intel Xeon).", "r²SCAN single point, 120 runs (spin-polarised): from 12 s (18 atoms, 2×2×2 k-mesh) to 39 s (24 atoms, 16 k-points) on 4 vCPUs (AMD EPYC), summing to 54 min.", "r²SCAN single point, 8 runs (30 atoms, spin-polarised): from 17 s (15 k-points) to 20 s (16 k-points) on 16 vCPUs (AMD EPYC), summing to 2.5 min.", "PBEsol single point, 2 runs (6 atoms, spin-polarised): 7 s (108 k-points) and 16 s (500 k-points) on 4 vCPUs (AMD EPYC).", "PBEsol relaxation (6 atoms, 108 k-points, spin-polarised, 6 steps): 11 s on 4 vCPUs (AMD EPYC).", "PBEsol single point with band energies, 2 runs (6 atoms, 500 k-points, spin-polarised): 13 s (bands at 14 k-points) and 21 s (bands at 90 k-points) on 4 vCPUs (AMD EPYC).", "PBEsol DFPT permittivity and Born charges with their ground state (6 atoms, 108 k-points, spin-polarised): 49 s on 4 vCPUs (AMD EPYC).", "phono3py and FourPhonon, phonon Boltzmann transport with three-phonon scattering and randomly sampled four-phonon processes, after a fit of force constants to given forces (6 atoms, 2,025 three-phonon q-points): 3.0 min on 16 vCPUs (AMD EPYC).", "Together these used 5.2 vCPU-hours."]}}